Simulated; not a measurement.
{"formula": "La4Cu3Bi8", "space_group": "P-4m2", "property": "relaxed structure and formation energy", "method": {"name": "r²SCAN+rVV10", "program": "dft"}, "notes": ["A learned potential took the relaxation's first steps, and DFT finished it. No distortion of lower symmetry was looked for, except any that an order of spins or orbitals brings, so the crystal may be unstable against one.", "The hull is built from a list of measured and predicted phases of these elements, in the same method. Most of those were relaxed by a learned potential and then loosely by DFT, which in a few left the potential's cell as it was.", "In our tests the cohesive energies of 22 transition metals missed by 0.4 eV per atom on average, and a compound carries its elements' errors in proportion.", "Without spin–orbit coupling, which lowers free atoms of Tl, Pb, Bi and Po, the cohesive energy is too high.", "The states at the Fermi level are averaged over about 0.1 eV.", "A label such as La1 counts that element's sites, in the structure's order.", "The formation energy is relative to double hcp La, fcc Cu and rhombohedral Bi.", "Our list of phases has no other structure of this formula, so none was compared."], "values": {"formation_energy_eV_per_atom": -0.697, "energy_above_hull_meV_per_atom": 13, "cohesive_energy_eV_per_atom": 4.01, "band_gap_eV": 0.0, "states_at_fermi_level_per_eV_per_atom": 0.37, "unenhanced_sommerfeld_coefficient_mJ_per_K2_per_mol_of_atoms": 0.86, "density_g_per_cm3": 9.61, "volume_Å3_per_atom": 27.85, "magnetic_order": "none", "formation_energy_with_spin_orbit_eV_per_atom": -0.693, "band_gap_with_spin_orbit_eV": 0.0, "states_at_fermi_level_with_spin_orbit_per_eV_per_atom": 0.36, "dimensions_of_bonding": 3, "is_polar": false, "nearest_neighbours_Å": {"Cu–Bi": 2.67, "La–Cu": 3.22, "Bi–Bi": 3.23}, "neighbours": {"La1": "4 Cu at 3.32 Å and 8 Bi (4 at 3.35, 2 at 3.49 and 2 at 3.51 Å) [1 more Bi at 3.93 Å]", "La2": "2 Cu at 3.22 Å and 9 Bi at 3.35 to 3.65 Å", "Cu1 and Cu2": "4 Bi at 2.74 Å, 4 Cu at 3.23 Å and 4 La at 3.32 Å", "Cu3": "4 Bi at 2.67 Å and 4 La at 3.22 Å", "Bi1 and Bi2": "4 Bi at 3.23 Å and 4 La at 3.49 to 3.54 Å", "Bi3": "2 Cu at 2.67 Å (118° apart) and 5 La (4 at 3.35 and 1 at 3.65 Å)", "Bi4": "4 Cu at 2.74 Å and 4 La at 3.35 Å [1 more La at 3.93 Å]"}, "lowest_mixture_of_other_formulas": [{"formula": "LaBi2", "space_group": "C2/m", "share_of_atoms": 0.8, "formation_energy_eV_per_atom": -0.887, "structure_is_from": "our own calculations"}, {"formula": "Cu", "share_of_atoms": 0.2}], "energy_above_that_mixture_meV_per_atom": 13}, "structure": {"cell": {"a": 4.566, "c": 20.041}, "sites": [["La", "2g", 0, 0.5, 0.1203], ["La", "2g", 0, 0.5, 0.6133], ["Cu", "1a", 0, 0, 0], ["Cu", "1b", 0.5, 0.5, 0], ["Cu", "1c", 0.5, 0.5, 0.5], ["Bi", "2e", 0, 0, 0.2519], ["Bi", "2f", 0.5, 0.5, 0.2533], ["Bi", "2g", 0, 0.5, 0.4311], ["Bi", "2g", 0, 0.5, 0.9243]], "relaxed_in": "r²SCAN+rVV10", "before_relaxation": {"source": "a calculated one from the Alexandria database", "space_group": "P-4m2", "cell": {"a": 4.639, "c": 19.887}, "sites": [["La", "2g", 0, 0.5, 0.1195], ["La", "2g", 0, 0.5, 0.6136], ["Cu", "1a", 0, 0, 0], ["Cu", "1b", 0.5, 0.5, 0], ["Cu", "1c", 0.5, 0.5, 0.5], ["Bi", "2e", 0, 0, 0.2524], ["Bi", "2f", 0.5, 0.5, 0.2528], ["Bi", "2g", 0, 0.5, 0.4285], ["Bi", "2g", 0, 0.5, 0.9213]]}}, "notes_on_the_results": {"notes": ["The values with spin–orbit coupling rest on a further run, with no atom moved. All the others leave it out. The coupling's change in the states at the Fermi level is only rough, above all near a band's edge, since its tetrahedra aren't corrected for the bands' curvature.", "The relaxed crystal is itself among the listed phases, one from Alexandria.", "No lower state came from starting with parallel spins."], "on_the_method": {"known_error": "On compounds with a large volume per atom in our tests, it missed measured formation enthalpies by 0.06 eV per atom and volumes by 1.7% on average. Its competing phases and elements may have used any of our builds. Put on one zero, their energies agreed within 0.13 meV per atom in nine of ten, but about one magnetic run in fifty ended in another state."}}, "run_times": {"relaxation_and_ground_state": ["The learned potential PET-MAD, first guess at the structure, which DFT may not use (15 atoms): 14 s on 4 vCPUs (AMD EPYC).", "r²SCAN+rVV10 single point, 2 runs (15 atoms): 21 s (98 k-points, light settings) and 30 s (32 k-points, spin-polarised) on 4 vCPUs (AMD EPYC).", "r²SCAN+rVV10 single point, 3 runs (15 atoms): from 15 s (98 k-points, spin-polarised, light settings) to 19 s (256 k-points) on 16 vCPUs (AMD EPYC), summing to 50 s.", "r²SCAN+rVV10 relaxation, 2 runs (15 atoms): 19 s (98 k-points, 5 steps) and 36 s (256 k-points, 4 steps) on 16 vCPUs (AMD EPYC).", "r²SCAN+rVV10 single point with band energies (15 atoms, 100 k-points, bands at 75 k-points): 23 s on 16 vCPUs (AMD EPYC).", "r²SCAN+rVV10 single point with density of states (15 atoms, 50 k-points, 400-point k-mesh for the density of states): 27 s on 16 vCPUs (AMD EPYC).", "r²SCAN+rVV10+SOC single point with density of states (15 atoms, 50 k-points, 400-point k-mesh for the density of states): 79 s on 16 vCPUs (AMD EPYC).", "Together these used 67 vCPU-minutes."]}}